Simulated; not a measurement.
{"material": "amorphous B₀.₈Hf₀.₂O₁.₆ on monolayer MoTe₂", "family": "amorphous insulators on monolayer channels", "design": {"channel": "MoTe2", "host": "B", "guest": "Hf", "share": 0.2, "nitrogen": 0}, "what": "one cell of amorphous B₀.₈Hf₀.₂O₁.₆", "formula": "Hf9B36O72", "method": "Quenched from the melt with the learned potential PET-MAD, which also gave the vibrations, and relaxed with its cell in r²SCAN (our DFT code). The gap with vibrations is from one snapshot, so its difference from the gap at rest is noisy. A gap is at Γ. It passes over one filled level for every 20 anions, and up to as many empty ones that are spread over fewer than ten atoms. The optical permittivity is from r²SCAN in VASP.", "check_against_measurements": {"summary": "This method failed its check, against 20 barriers for holes by photoemission on MoS₂ and WS₂ of one or more layers. A change of insulator was 1.31 eV off (root mean square), where 0.5 was allowed and predicting no change gives 1.28. The values were 1.0 eV off, and the worst, one each of TiO₂ and ZnO, 2.5 eV. Three changes of channel on silica were 0.95 eV off, against 0.57. Six conduction edges by internal photoemission were from 0.4 eV too low to 1.4 eV too high. These figures are from before hydrogen was tethered to the anions in the melt. The channel's gap, which the barrier for electrons subtracts, is unchecked, as are the density, the permittivity and the bonds.", "properties": {}}, "caveats": ["By our own rule, a cell is partly crystallised if its cations' strongest Bragg peak is over half a perfect crystal's. Glassy ones have 0.15 to 0.4 of it, and some lie between.", "The hybrid's gaps of these glasses can miss those of real films by about 2 eV either way. Silica's is 9.9 eV against a measured 8.9 (Afanas'ev and Stesmans, 2000)."], "quench_ps": 13.8, "partly_crystallised": false, "density_g_cm3": 3.233, "optical_permittivity_zz": 2.394, "gap_ev": {"r2scan": 5.728, "hse06": 6.871, "dielectric_dependent_pbe0": 9.388, "dielectric_dependent_pbe0_with_vibrations": 9.142}, "cations": {"B": {"anions_around": 3.083, "median_bond_angstrom": 1.375}, "Hf": {"anions_around": 6.111, "median_bond_angstrom": 2.074}}, "largest_force_left_ev_angstrom": 0.024, "structure_from_learned_potential": {"lattice_angstrom": [[11.747, 0.0, 0.0], [0.0, 11.747, 0.0], [0.0, 0.0, 11.747]], "sites_fractional": [["B", 0.952, 0.078, 0.6679], ["O", 0.1965, 0.3071, 0.0155], ["B", 0.7958, 0.6218, 0.8185], ["O", 0.856, 0.5121, 0.4137], ["O", 0.6583, 0.8563, 0.8838], ["O", 0.1782, 0.7193, 0.4062], ["O", 0.9476, 0.3157, 0.087], ["B", 0.2623, 0.1297, 0.2408], ["O", 0.6582, 0.46, 0.0872], ["B", 0.1895, 0.7999, 0.5119], ["O", 0.066, 0.542, 0.7314], ["O", 0.4707, 0.4063, 0.52], ["O", 0.4673, 0.3602, 0.905], ["O", 0.6527, 0.7157, 0.022], ["B", 0.1936, 0.2823, 0.1284], ["O", 0.9207, 0.1505, 0.9711], ["O", 0.8604, 0.3299, 0.904], ["O", 0.5323, 0.6976, 0.8589], ["O", 0.3869, 0.7997, 0.6431], ["O", 0.1004, 0.8043, 0.1962], ["O", 0.3555, 0.8314, 0.2461], ["O", 0.2438, 0.8592, 0.7779], ["O", 0.9242, 0.8883, 0.25], ["O", 0.5992, 0.2138, 0.9152], ["O", 0.6699, 0.3069, 0.2275], ["B", 0.8645, 0.4403, 0.5076], ["Hf", 0.5358, 0.1968, 0.257], ["O", 0.3722, 0.1628, 0.2336], ["B", 0.4501, 0.8523, 0.1855], ["B", 0.8732, 0.0934, 0.4732], ["Hf", 0.2116, 0.8774, 0.3104], ["O", 0.4385, 0.8801, 0.0734], ["B", 0.3757, 0.4267, 0.9296], ["O", 0.8022, 0.5063, 0.8325], ["O", 0.2189, 0.3886, 0.1807], ["O", 0.2097, 0.6133, 0.2337], ["B", 0.9834, 0.8149, 0.1861], ["B", 0.5315, 0.2907, 0.9686], ["O", 0.2982, 0.8636, 0.4783], ["O", 0.7706, 0.6069, 0.2548], ["O", 0.9548, 0.4601, 0.5827], ["B", 0.9059, 0.0858, 0.8733], ["B", 0.0308, 0.969, 0.5137], ["O", 0.8432, 0.701, 0.884], ["B", 0.7661, 0.5617, 0.3611], ["O", 0.2273, 0.0384, 0.3023], ["O", 0.3939, 0.9432, 0.8888], ["O", 0.938, 0.7371, 0.1112], ["B", 0.2256, 0.4218, 0.0506], ["O", 0.5579, 0.8382, 0.2327], ["B", 0.8117, 0.9061, 0.2187], ["O", 0.8694, 0.12, 0.5939], ["O", 0.4846, 0.9326, 0.5247], ["B", 0.5269, 0.3993, 0.6267], ["B", 0.6246, 0.9301, 0.7961], ["B", 0.6231, 0.9314, 0.2651], ["B", 0.8558, 0.4454, 0.9142], ["B", 0.6309, 0.3595, 0.1355], ["B", 0.2278, 0.628, 0.3526], ["O", 0.7319, 0.6538, 0.7216], ["O", 0.3043, 0.4609, 0.8476], ["B", 0.1172, 0.8294, 0.9565], ["B", 0.9803, 0.5497, 0.6512], ["B", 0.6519, 0.651, 0.4993], ["O", 0.5233, 0.0485, 0.0009], ["O", 0.5976, 0.8913, 0.6909], ["O", 0.1265, 0.7088, 0.9544], ["O", 0.5067, 0.4897, 0.6968], ["O", 0.1555, 0.5109, 0.0088], ["O", 0.2174, 0.8901, 0.9713], ["O", 0.7841, 0.9145, 0.1078], ["O", 0.7933, 0.3538, 0.5256], ["O", 0.1857, 0.7551, 0.6169], ["O", 0.1028, 0.8868, 0.47], ["O", 0.6582, 0.5719, 0.4137], ["O", 0.6171, 0.0431, 0.8193], ["O", 0.7315, 0.91, 0.3022], ["B", 0.9489, 0.4326, 0.0956], ["O", 0.5354, 0.2961, 0.0882], ["Hf", 0.3572, 0.4895, 0.2443], ["Hf", 0.85, 0.8493, 0.9661], ["Hf", 0.0788, 0.6279, 0.1165], ["O", 0.5552, 0.6764, 0.5528], ["O", 0.177, 0.1841, 0.1821], ["Hf", 0.1837, 0.5789, 0.8408], ["Hf", 0.6957, 0.2147, 0.5461], ["O", 0.757, 0.7004, 0.5285], ["O", 0.3066, 0.6647, 0.7554], ["O", 0.5954, 0.3105, 0.647], ["O", 0.3036, 0.5531, 0.3934], ["O", 0.9057, 0.498, 0.006], ["O", 0.842, 0.9906, 0.8742], ["O", 0.9588, 0.1199, 0.7748], ["O", 0.0168, 0.8802, 0.9559], ["O", 0.6283, 0.061, 0.5817], ["B", 0.4927, 0.343, 0.4286], ["B", 0.8034, 0.6695, 0.6295], ["O", 0.5819, 0.0387, 0.2599], ["O", 0.9609, 0.0242, 0.4386], ["Hf", 0.4853, 0.6528, 0.7037], ["O", 0.5606, 0.2447, 0.4267], ["B", 0.6099, 0.7528, 0.9209], ["O", 0.0284, 0.9985, 0.6272], ["B", 0.9113, 0.264, 0.9872], ["B", 0.5811, 0.0999, 0.9124], ["B", 0.4511, 0.9573, 0.9897], ["B", 0.5721, 0.9651, 0.5987], ["O", 0.4809, 0.5907, 0.2021], ["O", 0.7896, 0.1398, 0.4149], ["O", 0.9986, 0.4938, 0.1786], ["O", 0.3474, 0.4523, 0.0434], ["B", 0.2741, 0.7733, 0.6983], ["Hf", 0.6379, 0.613, 0.1533], ["O", 0.4474, 0.3648, 0.3217], ["B", 0.3937, 0.8658, 0.5467], ["B", 0.2865, 0.8958, 0.878], ["O", 0.9175, 0.6497, 0.6448]]}, "structure_after_r2scan": {"lattice_angstrom": [[11.547, -0.225, -0.52], [-0.225, 11.536, -0.198], [-0.52, -0.198, 12.167]], "sites_fractional": [["B", 0.9601, 0.0642, 0.6586], ["O", 0.1898, 0.3103, 0.0002], ["B", 0.7781, 0.611, 0.8145], ["O", 0.8474, 0.5288, 0.4339], ["O", 0.6475, 0.8565, 0.9009], ["O", 0.179, 0.7177, 0.3988], ["O", 0.9394, 0.3067, 0.0655], ["B", 0.2633, 0.1273, 0.219], ["O", 0.6655, 0.4766, 0.1183], ["B", 0.1901, 0.8014, 0.5019], ["O", 0.0611, 0.5746, 0.7536], ["O", 0.4701, 0.3889, 0.5165], ["O", 0.4927, 0.401, 0.9353], ["O", 0.6439, 0.7138, 0.0283], ["B", 0.189, 0.2784, 0.107], ["O", 0.9161, 0.1369, 0.949], ["O", 0.8575, 0.3159, 0.8788], ["O", 0.5271, 0.6854, 0.8554], ["O", 0.3859, 0.8046, 0.6566], ["O", 0.1101, 0.8052, 0.1944], ["O", 0.365, 0.8442, 0.2501], ["O", 0.2455, 0.7883, 0.7984], ["O", 0.941, 0.8971, 0.2414], ["O", 0.5673, 0.2196, 0.9128], ["O", 0.6762, 0.3223, 0.2515], ["B", 0.8607, 0.454, 0.5204], ["Hf", 0.544, 0.197, 0.2529], ["O", 0.3767, 0.1574, 0.2143], ["B", 0.4512, 0.8553, 0.184], ["B", 0.8784, 0.096, 0.4685], ["Hf", 0.2237, 0.8842, 0.315], ["O", 0.427, 0.8811, 0.0761], ["B", 0.397, 0.4601, 0.9562], ["O", 0.7945, 0.4941, 0.8126], ["O", 0.2127, 0.385, 0.1681], ["O", 0.2136, 0.6129, 0.2315], ["B", 0.991, 0.8175, 0.181], ["B", 0.5357, 0.305, 0.9808], ["O", 0.3056, 0.863, 0.4831], ["O", 0.7648, 0.6384, 0.2857], ["O", 0.9507, 0.4812, 0.6019], ["B", 0.9018, 0.0628, 0.8565], ["B", 0.0351, 0.9682, 0.5033], ["O", 0.8207, 0.69, 0.8903], ["B", 0.7566, 0.58, 0.3801], ["O", 0.2276, 0.046, 0.2896], ["O", 0.3941, 0.9205, 0.8881], ["O", 0.9346, 0.7359, 0.1082], ["B", 0.2252, 0.4252, 0.0449], ["O", 0.5667, 0.8324, 0.2227], ["B", 0.8252, 0.9161, 0.2113], ["O", 0.8866, 0.1236, 0.5858], ["O", 0.4958, 0.9269, 0.5439], ["B", 0.5289, 0.3793, 0.6226], ["B", 0.6273, 0.9303, 0.8121], ["B", 0.6366, 0.9319, 0.2568], ["B", 0.8523, 0.4336, 0.8919], ["B", 0.6421, 0.3726, 0.1584], ["B", 0.2316, 0.6276, 0.3486], ["O", 0.71, 0.6463, 0.7199], ["O", 0.339, 0.5179, 0.8779], ["B", 0.1089, 0.8443, 0.9612], ["B", 0.9716, 0.5748, 0.6714], ["B", 0.6306, 0.6524, 0.5054], ["O", 0.5168, 0.0491, 0.0048], ["O", 0.6156, 0.8885, 0.7069], ["O", 0.127, 0.7244, 0.9672], ["O", 0.5076, 0.4643, 0.6969], ["O", 0.1628, 0.5209, 0.0036], ["O", 0.2051, 0.9137, 0.9437], ["O", 0.7879, 0.9257, 0.1042], ["O", 0.7941, 0.3582, 0.528], ["O", 0.1805, 0.7621, 0.6044], ["O", 0.1081, 0.8912, 0.4581], ["O", 0.6451, 0.576, 0.4202], ["O", 0.6064, 0.0438, 0.8338], ["O", 0.7498, 0.9157, 0.2912], ["B", 0.9445, 0.426, 0.0754], ["O", 0.5556, 0.2939, 0.0949], ["Hf", 0.3578, 0.4875, 0.2479], ["Hf", 0.8387, 0.8439, 0.9707], ["Hf", 0.0806, 0.6289, 0.1098], ["O", 0.5315, 0.6626, 0.5534], ["O", 0.1777, 0.1742, 0.1507], ["Hf", 0.1995, 0.6135, 0.8486], ["Hf", 0.7052, 0.2093, 0.5455], ["O", 0.7342, 0.7161, 0.544], ["O", 0.3019, 0.6283, 0.7048], ["O", 0.6012, 0.2927, 0.6409], ["O", 0.3089, 0.5539, 0.3911], ["O", 0.9039, 0.4896, 0.9857], ["O", 0.8319, 0.9663, 0.8568], ["O", 0.9619, 0.0885, 0.7675], ["O", 0.008, 0.89, 0.9747], ["O", 0.6573, 0.0516, 0.597], ["B", 0.4933, 0.3306, 0.4252], ["B", 0.7833, 0.6802, 0.6413], ["O", 0.5886, 0.0361, 0.2533], ["O", 0.9642, 0.0286, 0.4325], ["Hf", 0.481, 0.6279, 0.701], ["O", 0.5617, 0.2326, 0.4225], ["B", 0.6014, 0.7463, 0.9266], ["O", 0.0336, 0.986, 0.6157], ["B", 0.9063, 0.252, 0.9638], ["B", 0.5646, 0.1025, 0.9181], ["B", 0.4471, 0.9509, 0.9918], ["B", 0.5925, 0.959, 0.6163], ["O", 0.4791, 0.5961, 0.2101], ["O", 0.7871, 0.1377, 0.4132], ["O", 0.9958, 0.4914, 0.1608], ["O", 0.352, 0.4507, 0.0588], ["B", 0.2763, 0.747, 0.6812], ["Hf", 0.6342, 0.6359, 0.1705], ["O", 0.449, 0.3592, 0.3204], ["B", 0.3996, 0.8635, 0.5618], ["B", 0.2825, 0.876, 0.8751], ["O", 0.9004, 0.6693, 0.6658]]}, "run_times": ["r²SCAN and HSE06 on the channel in our DFT code, 2 runs (3 to 12 atoms): 17 to 235 s each on 16 vCPUs (AMD EPYC, Intel Xeon).", "melt, quench and vibrations of the glass with PET-MAD, 6 runs (117 atoms): 2,475 to 3,810 s each on 4 vCPUs (AMD EPYC).", "r²SCAN relaxation of the glass in our DFT code, 6 runs (117 atoms): 193 to 796 s each on 16 vCPUs (AMD EPYC).", "levels of the glass in our DFT code, once with HSE06 and twice with dielectric-dependent PBE0, 6 runs (117 atoms): 282 to 565 s each on 16 vCPUs (AMD EPYC, Intel Xeon).", "melt and quench of the film with PET-MAD, 16 runs (181 atoms): 1,785 to 5,230 s each on 4 vCPUs (AMD EPYC, Intel Xeon).", "relaxation of the sheet on the film with PET-MAD and D3, 16 runs (217 atoms): 656 to 1,534 s each on 4 vCPUs (AMD EPYC).", "r²SCAN+rVV10 relaxation of the stack in our DFT code, 16 runs (217 atoms): 129 to 228 s each on 16 vCPUs (AMD EPYC, Intel Xeon)."]}